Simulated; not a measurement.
{"formula": "Ba2AgAtO6", "space_group": "R-3", "property": "relaxed structure and formation energy", "method": {"name": "r²SCAN", "program": "our DFT code", "known_error": "On oxides and halides in our tests, it missed measured formation enthalpies by 0.07 eV per atom and volumes by 1% on average."}, "notes": ["A learned potential took the relaxation's first steps, and DFT finished it. No distortion of lower symmetry was looked for, except any that an order of spins or orbitals brings, so the crystal may be unstable against one.", "The values with spin–orbit coupling rest on a further run, with no atom moved. All the others leave it out. In our tests on six compounds, our DFT code and VASP differed by 0.01 eV per atom on average in the coupling's effect on the formation energy.", "The hull is built from a list of measured and predicted phases of these elements, in the same method. Most of those were relaxed by a learned potential and then loosely by DFT, which in a few left the potential's cell as it was.", "The states at the Fermi level are averaged over about 0.1 eV.", "Nearly all the compounds of At from which the hull is built are copies of like elements' compounds, so a missing competing phase is likelier than usual.", "Spin–orbit coupling, left out unless a result names it, is strong in At. In our r²SCAN tests it raised four astatides' formation energies by 0.2 eV per At atom, lowered KAtF₄'s by as much, and narrowed the astatides' gaps by up to 0.9 eV.", "Astatine has no stable isotope, so this crystal is radioactive.", "r²SCAN puts Cu's and Ag's filled d levels too high, so such a compound's gap is typically 0.8 to 1.5 eV too narrow, and can close."], "caution": "Some of these results are doubtful; see the notes after them.", "values": {"formation_energy_eV_per_atom": -1.545, "energy_above_hull_meV_per_atom": 0, "band_gap_eV": 0.0, "states_at_fermi_level_per_eV_per_atom": 0.2, "unenhanced_sommerfeld_coefficient_mJ_per_K2_per_mol_of_atoms": 0.48, "density_g_per_cm3": 7.28, "volume_Å3_per_atom": 15.71, "magnetic_order": "none", "formation_energy_with_spin_orbit_eV_per_atom": -1.474, "band_gap_with_spin_orbit_eV": 0.0, "states_at_fermi_level_with_spin_orbit_per_eV_per_atom": 0.2, "dimensions_of_bonding": 3, "is_polar": false, "nearest_neighbours_Å": {"At–O": 2.04, "Ag–O": 2.27, "Ba–O": 2.8}, "neighbours": {"Ag": "6 O at 2.27 Å [AgO₆ octahedron]", "Ba": "12 O at 2.80 to 3.28 Å [BaO₁₂ cuboctahedron]", "At": "6 O at 2.04 Å", "O": "1 At at 2.04 Å, 1 Ag at 2.27 Å (At–O–Ag 167°) and 4 Ba at 2.80 to 3.28 Å"}, "shortest_distances_of_other_pairs_Å": {"Ag–Ba": 3.68}, "lowest_mixture_of_other_formulas": [{"formula": "Ba5At2O12", "space_group": "Pnma", "share_of_atoms": 0.605, "formation_energy_eV_per_atom": -1.911, "structure_is_by_analogy": true}, {"formula": "BaAt2O6", "space_group": "C2/c", "share_of_atoms": 0.164, "formation_energy_eV_per_atom": -1.101, "structure_is_by_analogy": true}, {"formula": "BaAg2O4", "space_group": "I4_1/a", "share_of_atoms": 0.159, "formation_energy_eV_per_atom": -1.074, "structure_is_by_analogy": true}, {"formula": "Ag3O", "space_group": "P-31m", "share_of_atoms": 0.073, "formation_energy_eV_per_atom": -0.128, "structure_is_from": "the Materials Project"}], "energy_above_that_mixture_meV_per_atom": -29}, "structure": {"cell": {"a": 6.083, "c": 14.71}, "sites": [["Ag", "3a", 0, 0, 0], ["Ba", "6c", 0, 0, 0.2499], ["At", "3b", 0, 0, 0.5], ["O", "18f", 0.0196, 0.4705, 0.2464]], "relaxed_in": "r²SCAN", "before_relaxation": {"source": "a guess, made by putting other elements into another crystal's structure, with its cell estimated from like compounds, by learned potentials and a fit to DFT's volumes", "space_group": "R-3", "cell": {"a": 6.119, "c": 14.62}, "sites": [["Ag", "3a", 0, 0, 0], ["Ba", "6c", 0, 0, 0.2496], ["At", "3b", 0, 0, 0.5], ["O", "18f", 0.0191, 0.4658, 0.2474]]}}, "notes_on_the_results": {"notes": ["Through its 6 O, Ag shares faces with 8 Ba, and corners with 6 At. Through its 12 O, Ba shares faces with 4 Ag, 6 Ba and 4 At, and corners with 12 Ba. Through its 6 O, At shares faces with 8 Ba, and corners with 6 Ag.", "The formation energy is relative to fcc Ag, bcc Ba, solid At₂ (a calculated form, as the solid has never been made) and O₂ molecules.", "Another structure of this formula, one built by analogy with a form of Ba₂AgIO₆, in space group Fm-3m, lies 3 meV per atom above the crystal, which counts as a tie, and has nearly the same volume.", "The relaxed crystal is itself among the listed phases, one built by analogy with a form of Ba₂AgIO₆.", "No lower state came from starting with parallel spins.", "It has no gap, as the valence and conduction bands overlap, by at least 0.38 eV.", "With spin–orbit coupling it has no gap, as the valence and conduction bands overlap by at least 0.35 eV. Without it there is none, as they overlap by at least 0.38 eV. The two overlaps come from different k-points, so a change in them needn't all be the coupling's."]}, "run_times": {"relaxation_and_ground_state": ["The learned potential PET-MAD, first guess at the structure, which DFT may not use (10 atoms): 13 s on 4 vCPUs (AMD EPYC).", "Our DFT code, r²SCAN single point, 5 runs (10 atoms): from 8 s (5×5×5 k-mesh, light settings) to 35 s (5×5×5 k-mesh, spin-polarised, light settings) on 4 vCPUs (Intel Xeon), summing to 1.9 min.", "Our DFT code, r²SCAN relaxation (10 atoms, 6×6×6 k-mesh, 6 steps): 24 s on 16 vCPUs (Intel Xeon).", "Our DFT code, r²SCAN single point with band energies, 2 runs (10 atoms, 7×7×7 k-mesh): 25 s (bands at 246 k-points) and 31 s (bands at 846 k-points) on 16 vCPUs (Intel Xeon).", "Our DFT code, r²SCAN single point with band energies, 2 runs (10 atoms, 7×7×7 k-mesh): 16 s (bands at 15 k-points) and 20 s (bands at 48 k-points) on 4 vCPUs (Intel Xeon).", "Our DFT code, r²SCAN single point with density of states (10 atoms, 5×5×5 k-mesh, 10×10×10 k-mesh for the density of states): 7 s on 16 vCPUs (Intel Xeon).", "Our DFT code, r²SCAN+SOC single point with density of states (10 atoms, 5×5×5 k-mesh, 10×10×10 k-mesh for the density of states): 66 s on 16 vCPUs (Intel Xeon).", "Our DFT code, r²SCAN+SOC single point with band energies (10 atoms, 5×5×5 k-mesh, bands at 11 k-points): 22 s on 16 vCPUs (Intel Xeon).", "Together these used 57 vCPU-minutes."]}}